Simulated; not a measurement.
{"formula": "HfTiO4", "space_group": "P2/c", "property": "quasiparticle band gap", "method": {"name": "G₀W₀ from r²SCAN with the DFT code's correction for the incomplete basis, without phonons or spin–orbit coupling, but for the values that name the coupling", "program": "The DFT code, with the basis correction from", "known_error": "In our tests on 28 compounds of Ti, V or Cr, G₀W₀ from r²SCAN with the basis correction and the self-energy's diagonal alone missed 9 measured band gaps by 0.3 eV on average (by 6% in the median) and by 0.9 at worst, and was too wide in 7 and too narrow in 2. It lay from 0.27 eV below to 2.61 eV above the 19 measured optical gaps, which excitons can lower, and differed from them by 32% in the median. Spin–orbit coupling was included in 24 of those tests."}, "notes": ["For the gap with spin–orbit coupling, each band edge is moved as the coupling moves it in r²SCAN.", "Excitons absorb light below this gap: by some tens of meV in a covalent semiconductor, by up to several tenths of an eV in an oxide, and by 1 to 4 eV where molecular ions or separate groups, such as NO₂⁻ or VO₄³⁻, hold them.", "Coordinates of k are in the reciprocal axes of the conventional cell."], "values": {"band_gap_eV": 4.93, "gap_type": "indirect", "valence_top_at": "Γ", "conduction_bottom_at": "near k = (0.38, 0.49, 0.4)", "least_direct_gap_eV": 5.18, "least_direct_gap_at": "Γ", "numerical_error_eV": 0.25, "quasiparticle_weight_at_valence_top": 0.76, "quasiparticle_weight_at_conduction_bottom": 0.75, "gap_between_the_same_states_in_r²SCAN_eV": 3.54, "gap_between_the_same_states_with_bare_exchange_eV": 16.3, "band_gap_with_spin_orbit_eV": 4.92, "least_direct_gap_with_spin_orbit_eV": 5.17}, "measured": ["Measured on HfTiO4 (orthorhombic, Pbcn): optical gap 3.42 eV (film, annealed, indirect allowed transition, XPS Hf:Ti 0.38:0.62, optical absorption).", "Measured on HfTiO4 (orthorhombic, Pbcn): optical gap 3.42 eV (nanostructure, nanocrystalline sputtered film, allowed indirect transition, optical transmission)."], "structure": {"cell": {"a": 4.884, "b": 5.163, "c": 5.021, "beta": 97}, "sites": [["Hf", "2e", 0, 0.2369, 0.25], ["Ti", "2f", 0.5, 0.6971, 0.25], ["O", "4g", 0.2377, 0.0764, 0.5902], ["O", "4g", 0.2544, 0.4355, 0.9944]], "relaxed_in": "r²SCAN", "starting_structure": "a calculated one from the Alexandria database"}, "ground_state": {"method": "r²SCAN", "program": "dft", "energy_above_hull_meV_per_atom": 17, "band_gap_eV": 3.54, "band_gap_with_spin_orbit_eV": 3.53, "magnetic_order": "none"}, "notes_on_the_results": {"notes": ["On 64 k-points, with the screening and the empty bands cut off at 100 eV, G₀W₀'s gap is an unconverged 4.96 eV between the final edge states. Extrapolating the mesh, from 32 and 64 points, changes that by 0.00 eV. The DFT code's own correction for the incomplete basis, taken from two further runs on that finer mesh, one without it and one with it and with the program's own choice of bands and screening cutoff, changes it by −0.03 eV. An edge lies between the mesh's points, where the correction is interpolated. The numerical error is about ±0.25 eV, mostly from the basis. The basis's share of that error isn't measured for this crystal, but is taken as 40% of the correction, and at least 0.25 eV.", "The compact d levels of Ti converge very slowly with the basis in GW, so where they form a band edge, the gap rests on the DFT code's correction for that basis, and may be off by a few tenths of an eV. Its accuracy isn't established for Ti, where the error may be larger.", "Spin–orbit coupling changes r²SCAN's gap by under 0.02 eV.", "As is usual, this G₀W₀ takes only the self-energy's diagonal, and linearises the quasiparticle equation. The weights Z are from the runs without the basis correction.", "The DFT code gives the quasiparticle levels and their correction for the basis, and our own scripts extrapolate them in k-points and interpolate them onto a denser mesh of k-points."]}, "run_times": {"this_property": ["G₀W₀@r²SCAN quasiparticle energies with their ground state (12 atoms, 32 k-points, 347 bands, 100 eV screening cutoff): 41 s on 4 vCPUs (AMD EPYC).", "G₀W₀@r²SCAN quasiparticle energies with their ground state (12 atoms, 64 k-points, 347 bands, 100 eV screening cutoff): 44 s on 16 vCPUs (AMD EPYC).", "r²SCAN single point with band energies, 2 runs (12 atoms, 90 k-points): 8 s (bands at 2 k-points) and 9 s (bands at 22 k-points) on 4 vCPUs (AMD EPYC).", "G₀W₀@r²SCAN quasiparticle energies without the basis correction, with their ground state (12 atoms, 64 k-points, 347 bands, 100 eV screening cutoff): 80 s on 4 vCPUs (Intel Xeon).", "G₀W₀@r²SCAN quasiparticle energies with the basis correction, with their ground state (12 atoms, 64 k-points, 284 bands, 100 eV screening cutoff): 1.7 min on 4 vCPUs (Intel Xeon).", "r²SCAN+SOC single point with band energies (12 atoms, 90 k-points, with a search for the band edges over many further k-points): 13 s on 16 vCPUs (AMD EPYC).", "Together these used 31 vCPU-minutes."]}}